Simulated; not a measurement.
{"formula": "C12H22O6Zn", "space_group": "P-1", "property": "refractive index and optical absorption", "method": {"name": "r²SCAN+rVV10 by independent particles, moved to HSE06's gap, without excitons, local fields, phonons or spin–orbit coupling", "program": "dft", "known_error": "In our tests on three crystals of molecules or rare-gas atoms the refractive index was 6 to 9% too high, partly because their relaxed cells are denser than the measured ones."}, "notes": ["Local fields, which are strong in a molecule or a molecular ion, would lower the index most along its bonds, and can halve the birefringence, though they hardly changed a carbonate's.", "The onsets rest on HSE06's gap, which is too narrow in such crystals, and leave out excitons, which lower a real edge and so take back much of that error, or reverse it. In our two tests, that gap lay 0.3 and 0.4 eV above the measured edge of absorption.", "Coordinates of k are in the reciprocal axes of the conventional cell.", "The remaining notes are on the crystal's structure and ground state.", "In a crystal of molecules, the gap in r²SCAN+rVV10 was typically 35 to 45% narrower than by G₀W₀ in our tests."], "structure": {"cell": {"a": 5.266, "b": 7.149, "c": 10.279, "alpha": 69.46, "beta": 81.49, "gamma": 76.5}, "sites": [["Zn", "1a", 0, 0, 0], ["H", "2i", 0.0165, 0.4728, 0.8628], ["H", "2i", 0.162, 0.7075, 0.5188], ["H", "2i", 0.1798, 0.0343, 0.5633], ["H", "2i", 0.2832, 0.5103, 0.931], ["H", "2i", 0.2584, 0.5336, 0.4238], ["H", "2i", 0.2517, 0.1591, 0.2913], ["H", "2i", 0.3434, 0.3688, 0.8129], ["H", "2i", 0.3707, 0.1676, 0.0483], ["H", "2i", 0.4002, 0.3725, 0.2266], ["H", "2i", 0.4393, 0.7237, 0.3954], ["H", "2i", 0.4471, 0.2048, 0.4], ["C", "2i", 0.0761, 0.8292, 0.3002], ["C", "2i", 0.1473, 0.0358, 0.6693], ["C", "2i", 0.212, 0.4034, 0.8979], ["C", "2i", 0.2413, 0.6914, 0.4182], ["C", "2i", 0.337, 0.9099, 0.7611], ["C", "2i", 0.4282, 0.2135, 0.2939], ["O", "2i", 0.153, 0.8118, 0.1819], ["O", "2i", 0.1943, 0.2221, 1.0131], ["O", "2i", 0.3302, 0.8946, 0.8888]], "relaxed_in": "r²SCAN+rVV10", "starting_structure": "a measured one from the Crystallography Open Database"}, "values": {"refractive_index_at_long_wavelengths": 1.64, "electronic_permittivity": 2.68, "refractive_index_at_589_nm": 1.67, "refractive_index_at_589_nm_by_polarisation": {"at 31° from b": 1.52, "at 12° from c": 1.66, "at 41° from a": 1.82}, "birefringence_at_long_wavelengths": 0.247, "birefringence_at_589_nm": 0.296, "abbe_number": 26, "onset_of_direct_absorption_at_1_per_μm_eV": 4.46, "onset_above_band_gap_eV": 0.2, "onset_of_direct_absorption_at_10_per_μm_eV": 4.57, "direct_absorption_at_589_nm_per_μm": 0, "efficiency_of_an_ideal_solar_cell_0.5_μm_thick_by_direct_absorption_percent": 0.0}, "ground_state": {"method": "r²SCAN+rVV10", "program": "dft", "energy_above_hull_meV_per_atom": 138, "magnetic_order": "none"}, "notes_on_the_results": {"notes": ["Every transition is moved up by 1.02 eV, which makes the least direct gap 4.35 eV, as in HSE06. The band gap in HSE06 is 4.26 eV, and without phonons nothing is absorbed between the two.", "The transition across r²SCAN+rVV10's least direct gap, at the zone-boundary point k = (0, 0, 0.5), is forbidden or nearly so: its Kane energy 2|p|²/m is under 0.01 eV. The first transition at that point whose mean Kane energy is 1 eV or more lies 0.40 eV higher.", "Some polarisation reaches 1 per μm at 4.43 eV, and at 4.62 eV all of them do, a spread of 0.19 eV. The first polarisation lies at 40° from c and the last at 57° from b, 77° apart.", "Up to 11 eV, the mean ε₂, smoothed by 0.1 eV, has peaks of 5.0 at 4.7 eV and 2.1 at 7.6 eV.", "The remaining notes are on the crystal's structure and ground state.", "Its volume ends 6% smaller than in the measured structure from which it began. The calculation leaves out thermal and zero-point expansion."]}, "run_times": {"this_property": ["HSE06 single point with band energies (41 atoms, 18 k-points, bands at 7 k-points): 18 s on 16 vCPUs (AMD EPYC).", "r²SCAN+rVV10 single point with independent-particle optics (41 atoms, 64 k-points, 151 bands, k·p interpolation between the k-points): 20 s on 16 vCPUs (AMD EPYC).", "r²SCAN+rVV10 single point with independent-particle optics (41 atoms, 64 k-points, 1 k-point for the optics, 56 empty bands): 22 s on 16 vCPUs (AMD EPYC).", "Together these used 16 vCPU-minutes."]}}